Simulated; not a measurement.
{"formula": "Ni4N", "space_group": "Pm-3m", "property": "surface energy and work function", "of": {"face": "(1 1 0)", "termination": "half a plane of Ni, with Ni2N at 1.31 Å beneath it as cut"}, "method": {"name": "r²SCAN on a slab", "program": "dft", "known_error": "In our r²SCAN tests on four faces of Fe and Ni, work functions were 0.25 to 1.0 eV too low, and Fe's mean surface energy matched measurement; other magnets' are untested."}, "notes": ["Those differ slightly, which adds to the error of any difference between the runs, and can by itself fail a check.", "The slab was started in the crystal's magnetic order, and no other was tried at the face.", "The surface stress is rough: in our test on one face of a metal, it went from 0.8 to 1.9 N/m with the mesh and the thickness.", "The moments are sizes, for each element's outermost atoms, however deep those lie. Each is within a sphere whose radius is about 0.4 of its atom's shortest bond, so a change in that bond at the face changes the value by that alone.", "The cut leaves half of one plane on each side, and a face that ends in a whole plane can have very different values.", "The cut breaks 61.9 Ni–Ni (2.61 to 2.63 Å) and 10.3 Ni–N (1.85 Å) bonds per nm², for the two new faces together.", "The slab is bare and stoichiometric. A learned potential (PET-OMat) chose its cut and starting positions, from which r²SCAN relaxed it. A reconstruction may have been missed, and no other thickness was tried.", "The remaining notes are on the crystal's structure and ground state.", "r²SCAN can give a metal moments that are too large, or that the real one lacks, and can choose the wrong order."], "caution": "Some of these results are doubtful; see the notes after them.", "structure": {"cell": {"a": 3.699}, "sites": [["Ni", "1a", 0, 0, 0], ["Ni", "3c", 0, 0.5, 0.5], ["N", "1b", 0.5, 0.5, 0.5]], "relaxed_in": "r²SCAN", "starting_structure": "a calculated one from the Alexandria database", "slab": {"atoms": 40, "thickness_A": 10.4, "surface_cell": {"a": 5.22, "b": 7.42, "gamma": 90.0}}}, "values": {"surface_energy_J_per_m2": 2.11, "work_function_eV": 4.73, "tensile_surface_stress_averaged_over_directions_N_per_m": 1.9, "outer_atoms_move_out_from_slab_middle_A": {"Ni": -0.19}, "moment_within_spheres_of_topmost_atoms_μB": {"Ni": 0.55}, "their_moment_within_spheres_in_the_crystal_μB": {"Ni": 0.26}}, "ground_state": {"method": "r²SCAN", "program": "dft", "energy_above_hull_meV_per_atom": 90, "magnetic_order": "ferrimagnetic", "kind_of_order_is_decided_in_this_method": false}, "notes_on_the_results": {"notes": ["Another cut of this face, which the learned potential puts about as low or lower, wasn't calculated to the end or failed a check.", "The remaining notes are on the crystal's structure and ground state.", "Learned potentials relaxed some other structures of this formula and put them higher, and DFT didn't calculate them, so one may still be lower.", "The magnetic order is undecided, since the runs disagree on how the lowest states rank.", "In its magnetic order, a distortion strains the crystal by up to 0.3% and shifts atoms by up to 0.02 Å, which is averaged out in the structure that is given."]}, "run_times": {"this_property": ["The learned potential PET-OMat, first guess at the structure, which DFT may not use (10 atoms): 8 s on 4 vCPUs (AMD EPYC).", "The learned potential PET-OMat, screening and relaxations of candidate slabs, 3 runs (at most 96 atoms): from 40 s (1 face) to 3.3 min (7 faces) on 16 vCPUs (AMD EPYC), summing to 5.1 min.", "r²SCAN relaxation in a fixed cell, 4 runs (spin-polarised, cell with vacuum): from 46 s (20 atoms, 100 k-points, 5 steps) to 5.8 min (50 atoms, 28 k-points, 13 steps) on 16 vCPUs (AMD EPYC), summing to 11 min.", "r²SCAN relaxation in a fixed cell (20 atoms, 100 k-points, spin-polarised, cell with vacuum, 5 steps): 2.9 min on 4 vCPUs (Intel Xeon 6975P-C).", "r²SCAN single point, with its SCF unconverged (20 atoms, 225 k-points, spin-polarised, cell with vacuum): 32 min on 4 vCPUs (Intel Xeon 6975P-C).", "r²SCAN single point, 2 runs (spin-polarised): 7.4 min (10 atoms, 2,046 k-points) and 22 min (20 atoms, 225 k-points, cell with vacuum) on 16 vCPUs.", "r²SCAN single point, 2 runs (spin-polarised): 96 s (10 atoms, 2,025 k-points) and 3.6 min (20 atoms, 225 k-points, cell with vacuum) on 4 vCPUs (Intel Xeon).", "r²SCAN single point, 3 runs (spin-polarised): from 53 s (10 atoms, 2,200 k-points) to 5.3 min (40 atoms, 88 k-points, cell with vacuum) on 16 vCPUs, summing to 9.0 min.", "r²SCAN single point (50 atoms, 66 k-points, spin-polarised, cell with vacuum): 11 s on one H100 GPU.", "r²SCAN relaxation in a fixed cell (50 atoms, 28 k-points, spin-polarised, cell with vacuum, 7 steps): 11 min on 16 vCPUs (AMD EPYC).", "r²SCAN single point (50 atoms, 66 k-points, spin-polarised, cell with vacuum): 12 min on 16 vCPUs (AMD EPYC).", "Together these used 23 vCPU-hours and 11 s of an H100.", "These runs were for 6 cuts of its faces together."]}}